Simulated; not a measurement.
{"formula": "BaNiO2", "space_group": "Cmcm", "property": "point defect", "of": {"defect": "interstitial O"}, "method": {"name": "DD-RSH-CAM supercell at one k-point, with the atoms held where r²SCAN left them after a search in PBEsol, and corrected for its size", "program": "VASP 6.6.1, with our DFT code for the band gap and the permittivities, and pydefect 0.10.1 for the correction", "known_error": "This sort of defect wasn't checked systematically, but donors' levels deeper than 0.1 eV were 0.4 eV from measured ones on average, and anion vacancies' 0.2 eV."}, "notes": ["Charges from 0 to −2 were calculated, in a supercell of 48 atoms whose images lie 9.5 Å apart. There, at one mean-value k-point, away from Γ, VASP relaxed eleven defect structures with PBEsol, and then, with r²SCAN, the best at each charge that the defect held. A relaxation stops, often at its first step in the second functional, once it is predicted to gain under 4 meV more in the first or 8 meV in the second, and that gain is counted. One that runs out of steps may have up to 50 meV left. The size correction (after Kumagai and Oba) uses a static permittivity of 11 to 74 by axis.", "VASP then ran DD-RSH-CAM on four of the defect's structures and on the perfect cell, with the atoms held. Those are the states that were stable in r²SCAN or might become so, and the hybrid hasn't tested any other charge. The valence-band top is the perfect cell's highest level, moved by r²SCAN's step from its k-point to the true top, and the gap of 4.6 eV is DD-RSH-CAM's by our DFT code. DD-RSH-CAM's share of exact exchange falls from 100% at short range to 19% at long range, which is the inverse of the crystal's electronic permittivity, and is half way between at 0.4 Å. Where a band edge is made of d levels whose shell isn't full, DD-RSH-CAM's gap can be far too wide: by 1 to 3 eV in the monoxides from MnO to NiO (Liu et al., 2020, J. Phys.: Condens. Matter 32, 015502). In our tests it is 0.7 eV too wide in TiO₂, whose shell is empty, and in LiCoO₂, whose cobalt has no moment, it is 6.5 eV where HSE06 gives 4.2."], "caution": "Some of these results are doubtful; see the notes after them.", "values": {"host_band_gap_eV": 4.56, "stable_charges": null, "transition_levels": [{"charges": "0/-1", "above_valence_band_eV": null, "below_conduction_band_eV": null}, {"charges": "-1/-2", "above_valence_band_eV": 2.88, "below_conduction_band_eV": 1.68}]}, "structure": {"cell": {"a": 5.707, "b": 9.254, "c": 4.75}, "sites": [["Ba", "4c", 0, 0.3449, 0.25], ["Ni", "4a", 0, 0, 0], ["O", "8g", 0.2192, 0.0795, 0.25]], "relaxed_in": "r²SCAN", "starting_structure": "a calculated one from the Materials Project"}, "ground_state": {"method": "r²SCAN", "program": "our DFT code", "energy_above_hull_meV_per_atom": 0, "magnetic_order": "none"}, "notes_on_the_results": {"notes": ["The study in r²SCAN has these doubts. A separate search, for the crystal's doping limits, found this defect lower, with a formation energy at the valence-band top of 4.82 eV at a charge of −3. So which charges are stable isn't settled, nor is any level or energy that this undercuts. The hybrid ran only on its structures, so a level beside a charge of −3 isn't settled here either.", "As the Fermi level rises through the gap, the defect's charge seems to go from 0 to −1, then −2. (0/−1) isn't settled: at a charge of 0, a further hole may well be held like the one before it, but this method can't show by how much. (−1/−2) lies 2.88 eV above the valence-band top and 1.68 eV below the conduction-band bottom. It isn't known whether the defect can turn positive.", "Counting from the valence-band top, the study from r²SCAN's energies, in HSE06's gap of 2.7 eV, has (0/−1) not settled; (−1/−2) at 1.63 eV. That puts (−1/−2) 1.05 eV below HSE06's conduction-band bottom.", "At a charge of −2, with two unpaired electrons and 84% of the atoms' spin on one Ni, it has 2 Ni at 1.95 to 2.33 Å and 4 Ba at 2.62 to 2.70 Å. At a charge of −1, with three unpaired electrons and 78% of the atoms' spin on two Ni, it has 2 Ni at 1.95 to 1.98 Å and 4 Ba at 2.71 to 2.76 Å.", "At a charge of −1, DD-RSH-CAM leaves a force of 1.4 eV/Å, net of any in the perfect cell, on an atom, so that state might gain up to some tenths of an eV by relaxing.", "These further numbers aren't settled. By DD-RSH-CAM's own states, at 0, −1 and −2, (0/−1) lies 1.19 eV inside the valence band.", "Each charge's spin was chosen in PBEsol, at a k-point that splits degenerate levels, so a higher one may be the true one. Only its likeliest places were calculated, so a lower one may have been missed. Only the nearest neighbours are listed, so longer bonds may be left out. The host's Ni may turn high-spin beside a defect, which wasn't sought, so lower states may have been missed.", "The remaining notes are on the crystal's structure and ground state.", "At its size, the gap in r²SCAN is typically 20 to 40% too narrow, by our tests, and can be under half the real one."]}, "run_times": {"this_property": ["Our DFT code, r²SCAN DFPT permittivity and Born charges with their ground state (8 atoms, 216 k-points, further k-points of its own for the field's response): 30 s on 16 vCPUs (AMD EPYC).", "Our DFT code, RPA@r²SCAN dielectric matrix at one q-point with its ground state (8 atoms, 6 k-points, 1,126 empty bands, 150 eV screening cutoff): 16 s on 16 vCPUs (AMD EPYC).", "Our DFT code, DD-RSH-CAM single point (8 atoms, 126 k-points): 59 s on 16 vCPUs (AMD EPYC).", "Our DFT code, DD-RSH-CAM's screened stand-in single point with band energies, 2 runs (8 atoms, 126 k-points): 59 s (bands at 1 k-point) and 85 s (bands at 5 k-points) on 16 vCPUs (AMD EPYC).", "Our DFT code, r²SCAN single point (8 atoms, 72 k-points): 6 s on 4 vCPUs (AMD EPYC).", "Our DFT code, HSE06 single point with band energies (8 atoms, 126 k-points, bands at 5 k-points): 72 s on 16 vCPUs (AMD EPYC).", "Our DFT code, r²SCAN single point with band energies (8 atoms, 180 k-points, bands at 4 k-points): 7 s on 4 vCPUs (AMD EPYC).", "Our DFT code, r²SCAN DFPT Γ-point phonons, permittivity and Born charges with their ground state (8 atoms, 216 k-points, further k-points of its own for the field's response): 41 s on 16 vCPUs (AMD EPYC).", "Our DFT code, r²SCAN DFPT Γ-point phonons with their ground state (8 atoms, 756 k-points): 35 s on 16 vCPUs (AMD EPYC).", "pydefect, finite-size charge corrections, 10 runs: 2 to 4 s each on 4 vCPUs, summing to 26 s.", "Its runs, timed or not, include those on the perfect crystal, and the semilocal search for the defect's structures."]}}